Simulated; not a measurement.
{"formula": "Ti6Ni7Zn16", "space_group": "Fm-3m", "property": "orbital make-up of the electronic states", "method": {"name": "r²SCAN, with Löwdin's projections of the states", "program": "our DFT code", "known_error": "In our tests on 61 crystals, our DFT code and VASP agreed within 0.05 eV on a centre and 1 point on a share nine times in ten, but another choice of orbitals often changes a share by 10 to 60% of itself, and typically moves a centre by 0.1 eV, or by 0.3 for an early metal's d and 0.7 for a metal's p."}, "notes": ["Our DFT code projects the states on free atoms' orbitals, made orthogonal by Löwdin's method, and our own script averages over energy, so counts and shares are approximate.", "A shell's centre is the mean energy of the middle 80% of its filled states, over all its element's atoms, and its marks are the means around their 10% and 90% points. Its count includes its share of the bonds, so a formally empty shell has one too.", "In our tests against measurement (in arXiv:1505.05245 and arXiv:2007.11150), r²SCAN put the d states of Zn and Cd 1.6 to 3.2 eV too high.", "Energies are from the Fermi level, and states are counted down to −12 eV, or −17 for Ti 3d and Zn 3d. A shell may have gaps between its marks, so its centre is a mean and needn't be a level. Weight in a distant band can pull a mark far out, and the centre too.", "Densities of states are of both spins, and are converged to about 5%, except beside narrow peaks and in dips. Those at the Fermi level are averaged over about 0.1 eV, so beside a steep edge they take in its tail.", "The rest of the states lies in shells that aren't named, such as most elements' outer s, or in no orbital, as between the atoms. Most metals' empty p shells aren't projected on, so their neighbours' counts and shares take in part of that weight.", "The remaining notes are on the crystal's structure and ground state.", "r²SCAN can give a metal moments that are too large, or that the real one lacks, and can choose the wrong order."], "values": {"filled_shells": {"Ti 3d": {"electrons_per_atom": 3.1, "centre_eV": -1.38, "lower_mark_eV": -4.4, "upper_mark_eV": -0.2}, "Ni 3d": {"electrons_per_atom": 9.0, "centre_eV": -1.86, "lower_mark_eV": -3.2, "upper_mark_eV": -0.9}, "Zn 3d": {"electrons_per_atom": 10.0, "centre_eV": -7.41, "lower_mark_eV": -8.0, "upper_mark_eV": -6.9}}, "states_at_the_fermi_level_per_eV_per_atom": 0.59, "mean_states_per_eV_per_atom_in_ranges_from_the_fermi_level": {"−1.5 to 0 eV": 0.82, "−0.3 to 0 eV": 0.63, "0 to 0.3 eV": 0.56, "0 to 1.5 eV": 0.61}, "shares_at_the_fermi_level_percent": {"Ti 3d": 43, "Ni 3d": 22, "Zn 3d": 1, "the rest": 33}, "states_at_the_fermi_level_per_eV_per_atom_of_its_element": {"Ti 3d": 1.22, "Ni 3d": 0.55, "Zn 3d": 0.014}}, "structure": {"cell": {"a": 11.633}, "sites": [["Ti", "24e", 0.3087, 0, 0], ["Ni", "4a", 0, 0, 0], ["Ni", "24d", 0, 0.25, 0.25], ["Zn", "32f", 0.119, 0.119, 0.119], ["Zn", "32f", 0.3358, 0.3358, 0.3358]], "relaxed_in": "r²SCAN", "starting_structure": "a calculated one from the Materials Cloud three-dimensional crystals database, as copied in the data set Massive Atomic Diversity"}, "ground_state": {"method": "r²SCAN", "program": "our DFT code", "energy_above_hull_meV_per_atom": 68, "magnetic_order": "ferromagnetic"}, "notes_on_the_results": {"notes": ["Within 1.5 eV of the Fermi level the density of states, per eV and atom and averaged over about 0.1 eV, is highest (1.76) at the lower end of that range. Within 1.5 eV of the Fermi level it is lowest (0.36) at +1.00 eV."]}, "run_times": {"this_property": ["Our DFT code, r²SCAN single point with density of states (29 atoms, 6×6×6 k-mesh, 10×10×10 k-mesh for the density of states, spin-polarised): 1.8 min on 16 vCPUs (AMD EPYC)."]}}